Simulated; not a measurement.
{"formula": "BaIn2Ga4", "space_group": "Immm", "property": "electric field gradients and quadrupole couplings", "method": {"name": "r²SCAN", "program": "dft", "known_error": "In our tests on 74 crystals, 83 quadrupole couplings of various elements lay typically 10% from the measured ones, and within 25% four times in five, though small ones can be far off."}, "notes": ["The gradients are for atoms at rest. Vzz is the tensor's principal value of largest size. A coupling is the size of eQVzz/h, for the isotope's tabulated quadrupole moment Q (Stone, IAEA, INDC(NDS)-0833, 2021). A site's number counts its element's sites in the structure's order.", "Spin–orbit coupling is left out, which can move the gradients at and beside In. In our tests it moved some heavy elements' by next to nothing, and Bi's in Bi₂Se₃ by over half."], "caution": "Some of these results are doubtful; see the notes after them.", "structure": {"cell": {"a": 4.427, "b": 4.662, "c": 16.507}, "sites": [["Ba", "2a", 0, 0, 0], ["In", "4j", 0.5, 0, 0.1793], ["Ga", "4i", 0, 0, 0.4207], ["Ga", "4j", 0.5, 0, 0.3399]], "relaxed_in": "r²SCAN", "starting_structure": "a calculated one from the Alexandria database"}, "values": {"sites": {"Ba": {"Vzz_1e21_V_per_m2": 0.65, "asymmetry": 0.56, "isotope": "137Ba", "quadrupole_coupling_size_MHz": 3.68, "highest_NQR_line_MHz": 1.93}, "In": {"Vzz_1e21_V_per_m2": -15.9, "asymmetry": 0.31, "isotope": "115In", "quadrupole_coupling_size_MHz": 297, "highest_NQR_line_MHz": 49.2}, "Ga1": {"Vzz_1e21_V_per_m2": -2.45, "asymmetry": 0.43, "Vzz_axis": "along a", "isotope": "69Ga", "quadrupole_coupling_size_MHz": 10.1, "highest_NQR_line_MHz": 5.23}, "Ga2": {"Vzz_1e21_V_per_m2": 7.3, "asymmetry": 0.97, "isotope": "69Ga", "quadrupole_coupling_size_MHz": 30.2, "highest_NQR_line_MHz": 17.3}}}, "ground_state": {"method": "r²SCAN", "program": "dft", "energy_above_hull_meV_per_atom": 41, "magnetic_order": "none"}, "notes_on_the_results": {"notes": ["By Löwdin's projections, Ga1's p orbital along the axis of Vzz holds 0.74 electrons, and the two across it 0.73 each on average; Ga2's p orbital along the axis of Vzz holds 0.62 electrons, and the two across it 0.72 each on average. These counts move charge from anions to cations, so they compare only between sites with like neighbours, and to about 0.03 electron. In our tests an imbalance of under 0.2 electron followed the gradient poorly.", "At Ba and In, a coarser mesh of k-points may change the gradient by up to a quarter, or by 0.04 × 10²¹ V/m² where it is small.", "Where the asymmetry is near 1, Vzz's sign and axis say little."]}, "run_times": {"this_property": ["r²SCAN single point with electric field gradients, 2 runs (7 atoms): 9 s (1,125 k-points) and 23 s (2,688 k-points) on 16 vCPUs (AMD EPYC).", "r²SCAN single point (7 atoms, 512 k-points): 30 s on 4 vCPUs (AMD EPYC).", "Together these used 11 vCPU-minutes."]}}